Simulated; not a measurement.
{"material": "amorphous SiO₂/largely crystalline HfO₂ with an oxide layer of 75% Ba and 25% Yb", "family": "dipole layers between amorphous silica and largely crystalline hafnia", "design": {"dopant": "Yb", "codopant": "Ba", "share": 75}, "added_cations_1e14_per_cm2": {"Ba": 5.44, "Yb": 1.81}, "method": "Learned potentials made this structure. NEP89 quenched the two films, and PET-MAD relaxed them, and then, with every mass set to 25 u, melted the middle of the stack at 5000 K, held it at 3200 K for 4.5 ps, cooled it to 1400 K in 9 ps and then to 100 K, and relaxed it. r²SCAN in VASP at 420 eV (PAW, Γ point, dipole correction) then relaxed it for up to 12 steps, towards 0.12 eV/Å. Atoms tagged 0 stayed where the potentials put them, and those tagged 2 moved as one body. A threshold shift is the vacuum step of a blank, which is the same stack with a layer of HfO₂, less this stack's. The learned potential is poor for open 4f shells, so it melted Lu in place of Yb, and only the DFT relaxation tells the two apart. There Yb is trivalent, with its 4f electrons held in the core, so their levels are left out of the gap. Our DFT code has no PAW file of Eu, Gd or Yb with 4f in the core, so VASP calculated these cells. The undoped ones are our DFT code's.", "check_against_measurements": "This method missed its check: for six elements, differences between mean shifts were 0.32 V off, where 0.25 was allowed and predicting no change gives 0.44. That supports a large change's direction, and not its size. The other quantities are unchecked. No measured shift was compared for Ba. No measured shift was compared for Yb.", "limits": "There is no silicon channel, gate metal or fixed charge, and the layer was put at the interface by hand. The potentials have no explicit long-range electrostatics. PET-MAD's energies favour large dipoles more than r²SCAN's do, so it probably exaggerates differences between layers. The slab's free faces can set its gap. The melt's height is fixed by an assumed volume for each oxide, which the added thickness mostly repeats.", "note": "This is one small glass. Its step scatters from glass to glass by 0.6 to 1.2 V, depending on the layer, so only the mean of many is a prediction. A state's shares are of its weight inside VASP's PAW spheres, and another division would give other shares.", "zero_of_the_shifts": "The blank only adds HfO₂ to HfO₂, which should shift nothing, yet its vacuum step lies 0.26 ± 0.05 V from that of the stack with no layer, for an unknown cause. So the zero of these shifts is unsure by about that much, and those from the blank were mostly more negative than the measured ones.", "threshold_shift_of_all_cells_V": {"mean": -1.179, "standard_error": 0.086, "cells": 127, "mean_from_the_stack_with_no_layer": -0.911}, "r2SCAN": {"vacuum_step_hafnia_less_silica_eV": -0.467, "slab_gap_eV": 4.097, "highest_filled_state_shares": {"O": 0.91, "Si": 0.0, "Hf": 0.04, "Ba": 0.01, "Yb": 0.03}, "lowest_empty_state_shares": {"O": 0.14, "Si": 0.0, "Hf": 0.86, "Ba": 0.0, "Yb": 0.0}, "threshold_shift_V": -0.307, "largest_force_left_eV_per_angstrom": 0.238, "dopants": {"Ba": {"effective_coordination_number": 5.0, "oxygen_bond_angstrom": 2.738, "share_of_its_oxygens_on_Si": 0.54, "share_of_its_oxygens_on_Hf": 0.46}, "Yb": {"effective_coordination_number": 4.4, "oxygen_bond_angstrom": 2.169, "share_of_its_oxygens_on_Si": 0.5, "share_of_its_oxygens_on_Hf": 0.38}}, "Si_O_Si_bridges": 43, "oxygens_on_one_Si": 10, "O_O_bonds": 0}, "structure_from_the_learned_potentials": {"cell_angstrom": [10.5, 10.5, 30.0], "elements": "O O O O O O Si O O O O Si O Si O O O O O O Si Si O O O Si O O Si Si O O Si O O O Si Si O O O Si O Si O Si O O O O O Si Si Si O O Si Si O Si O Si O Si O O O Si O O O Si O O O Hf O O O Hf Hf Hf O O O Hf Hf O O O O O O O O O O O Hf O O Hf O Hf O Hf O O Hf Hf O O Hf O O Hf Hf Hf O O O O O Hf Hf Hf O O O O O O Hf O O O Hf Hf O O Hf Hf O O O Ba O O Ba Ba Ba Ba O Yb O Ba O O O Yb O", "tags": "10001101011011010100010001101011110100110100101110011000110110110010001012112222121121221212222111111221211221212112211222212111121221121112221211111111111111111", "positions_angstrom": [[1.443, 5.103, 12.394], [0.661, 9.747, 8.389], [6.392, 0.08, 6.124], [7.056, 6.276, 8.014], [7.201, 1.677, 14.922], [6.5, 4.693, 9.992], [3.548, 4.322, 8.636], [8.061, 9.422, 14.796], [1.014, 5.761, 5.766], [9.163, 0.618, 11.875], [9.263, 4.939, 12.612], [2.032, 4.522, 6.065], [3.961, 5.437, 9.746], [6.172, 8.898, 10.023], [0.21, 8.219, 6.271], [8.574, 1.701, 9.547], [8.786, 9.761, 7.114], [5.15, 5.552, 12.102], [6.623, 9.384, 8.539], [3.448, 2.837, 9.283], [7.683, 5.137, 8.945], [3.373, 8.728, 11.401], [4.848, 4.446, 7.667], [6.923, 8.059, 6.189], [3.56, 4.6, 5.413], [10.28, 5.947, 9.694], [7.685, 0.186, 17.009], [0.083, 6.417, 8.178], [1.555, 10.284, 9.652], [8.781, 2.547, 8.139], [6.105, 7.266, 10.32], [4.594, 4.44, 14.334], [2.572, 8.164, 14.023], [3.475, 9.081, 12.985], [0.452, 0.403, 6.011], [0.99, 0.402, 13.2], [10.4, 6.648, 6.568], [6.131, 1.59, 6.692], [0.17, 4.462, 10.249], [1.22, 7.583, 13.227], [1.228, 3.154, 5.616], [4.862, 5.909, 13.733], [7.602, 1.926, 7.251], [0.953, 1.858, 6.577], [0.441, 6.968, 10.776], [5.069, 4.354, 6.06], [8.68, 6.012, 9.895], [4.694, 9.251, 10.625], [6.694, 1.665, 11.369], [2.431, 1.623, 7.187], [10.278, 2.245, 7.631], [0.227, 1.123, 12.022], [7.912, 0.841, 10.838], [3.51, 1.493, 8.379], [5.62, 2.829, 5.74], [5.017, 1.381, 7.845], [0.053, 4.288, 11.923], [8.158, 0.442, 15.419], [8.871, 6.285, 6.081], [5.36, 5.788, 10.523], [0.828, 0.944, 10.489], [7.275, 6.494, 6.422], [0.189, 2.736, 12.289], [1.564, 6.655, 11.923], [2.263, 4.556, 7.677], [8.531, 4.134, 8.007], [7.38, 9.669, 10.833], [10.399, 9.663, 6.944], [6.222, 5.468, 5.668], [3.064, 0.186, 9.188], [1.974, 9.172, 10.736], [7.186, 9.444, 7.003], [6.25, 9.652, 19.465], [4.143, 10.286, 24.574], [3.889, 9.103, 20.144], [9.611, 8.013, 20.446], [9.379, 2.639, 22.573], [7.639, 7.846, 24.529], [7.645, 10.288, 24.577], [5.89, 3.887, 24.157], [5.978, 3.028, 20.453], [7.642, 1.228, 23.052], [0.633, 4.004, 20.54], [7.659, 1.525, 20.857], [4.14, 2.593, 24.524], [0.489, 0.32, 19.114], [4.145, 6.473, 23.051], [9.392, 0.109, 22.763], [4.061, 4.905, 16.968], [4.139, 5.036, 24.582], [2.416, 6.637, 18.859], [2.385, 2.633, 22.572], [0.645, 5.032, 24.587], [9.387, 7.887, 22.571], [5.894, 0.11, 22.76], [9.683, 1.029, 15.386], [2.366, 4.019, 18.784], [9.313, 4.367, 18.717], [2.401, 2.764, 20.413], [7.654, 7.091, 20.628], [0.583, 1.503, 20.927], [5.894, 9.138, 24.149], [5.888, 2.636, 22.569], [4.139, 5.277, 18.876], [7.64, 5.037, 24.586], [9.366, 3.018, 20.446], [7.805, 6.357, 17.065], [0.635, 2.59, 24.527], [9.389, 3.887, 24.161], [5.701, 7.984, 20.414], [5.894, 5.357, 22.767], [4.166, 3.974, 20.503], [7.642, 6.476, 23.057], [4.146, 6.665, 20.952], [5.622, 6.886, 18.784], [2.396, 9.135, 24.15], [0.646, 6.47, 23.054], [7.662, 0.528, 18.971], [2.408, 1.187, 19.066], [2.401, 7.882, 22.565], [7.634, 2.594, 24.53], [4.149, 7.843, 24.522], [9.393, 5.36, 22.774], [2.403, 7.792, 20.475], [4.142, 1.224, 23.049], [0.745, 5.314, 18.89], [9.09, 9.682, 19.488], [0.67, 6.665, 20.956], [0.674, 10.238, 17.289], [0.65, 7.841, 24.521], [4.199, 1.491, 20.933], [2.393, 5.355, 22.764], [9.393, 9.139, 24.154], [5.894, 1.712, 18.862], [0.823, 5.325, 16.799], [0.643, 10.282, 24.58], [7.654, 5.682, 18.847], [4.326, 0.295, 19.119], [7.69, 4.138, 20.726], [2.39, 0.107, 22.761], [0.641, 1.222, 23.054], [2.391, 3.886, 24.157], [9.428, 1.725, 18.803], [5.894, 7.885, 22.565], [2.087, 8.942, 15.297], [5.963, 8.242, 16.402], [6.127, 6.816, 14.111], [3.449, 6.739, 14.266], [9.57, 3.43, 16.307], [8.234, 7.782, 12.798], [10.16, 7.973, 16.531], [5.037, 2.336, 16.337], [2.062, 2.603, 15.598], [2.569, 4.632, 15.611], [3.062, 7.105, 11.439], [7.004, 3.422, 12.923], [6.072, 4.358, 18.783], [9.762, 6.906, 18.846], [0.926, 9.14, 20.197], [1.285, 0.606, 15.325], [4.406, 10.487, 17.228]]}, "structure_after_r2SCAN": {"cell_angstrom": [10.5, 10.5, 30.0], "elements": "O O O O O O Si O O O O Si O Si O O O O O O Si Si O O O Si O O Si Si O O Si O O O Si Si O O O Si O Si O Si O O O O O Si Si Si O O Si Si O Si O Si O Si O O O Si O O O Si O O O Hf O O O Hf Hf Hf O O O Hf Hf O O O O O O O O O O O Hf O O Hf O Hf O Hf O O Hf Hf O O Hf O O Hf Hf Hf O O O O O Hf Hf Hf O O O O O O Hf O O O Hf Hf O O Hf Hf O O O Ba O O Ba Ba Ba Ba O Yb O Ba O O O Yb O", "tags": "10001101011011010100010001101011110100110100101110011000110110110010001012112222121121221212222111111221211221212112211222212111121221121112221211111111111111111", "positions_angstrom": [[1.649, 5.057, 12.221], [0.661, 9.747, 8.389], [6.392, 0.08, 6.124], [7.056, 6.276, 8.014], [7.717, 1.8, 14.916], [6.513, 4.688, 9.987], [3.548, 4.322, 8.636], [8.563, 9.571, 14.773], [1.014, 5.761, 5.766], [9.339, 0.506, 11.834], [9.495, 5.05, 12.609], [2.032, 4.522, 6.065], [3.988, 5.41, 9.757], [6.224, 8.908, 10.028], [0.21, 8.219, 6.271], [8.593, 1.698, 9.551], [8.786, 9.761, 7.114], [5.261, 5.616, 12.103], [6.623, 9.384, 8.539], [3.448, 2.837, 9.283], [7.683, 5.137, 8.945], [3.442, 8.775, 11.335], [4.848, 4.446, 7.667], [6.923, 8.059, 6.189], [3.56, 4.6, 5.413], [10.302, 5.951, 9.696], [8.343, 0.305, 17.012], [0.083, 6.417, 8.178], [1.563, 10.29, 9.643], [8.781, 2.547, 8.139], [6.108, 7.281, 10.272], [5.009, 4.518, 14.355], [2.816, 8.132, 13.979], [3.649, 9.064, 12.913], [0.452, 0.403, 6.011], [1.281, 0.51, 13.096], [10.4, 6.648, 6.568], [6.131, 1.59, 6.692], [0.212, 4.456, 10.189], [1.454, 7.513, 13.214], [1.228, 3.154, 5.616], [5.17, 5.988, 13.723], [7.602, 1.926, 7.251], [0.953, 1.858, 6.577], [0.52, 6.959, 10.764], [5.069, 4.354, 6.06], [8.7, 6.007, 9.896], [4.747, 9.322, 10.56], [6.87, 1.638, 11.527], [2.431, 1.623, 7.187], [10.278, 2.245, 7.631], [0.365, 1.144, 11.98], [8.027, 0.812, 10.881], [3.51, 1.493, 8.379], [5.62, 2.829, 5.74], [5.017, 1.381, 7.845], [0.199, 4.307, 11.866], [8.699, 0.583, 15.41], [8.871, 6.285, 6.081], [5.388, 5.807, 10.52], [0.885, 1.014, 10.414], [7.275, 6.494, 6.422], [0.185, 2.75, 12.227], [1.715, 6.634, 11.854], [2.263, 4.556, 7.677], [8.531, 4.134, 8.007], [7.464, 9.661, 10.809], [10.399, 9.663, 6.944], [6.222, 5.468, 5.668], [3.064, 0.186, 9.188], [1.992, 9.206, 10.754], [7.186, 9.444, 7.003], [7.062, 9.846, 19.521], [4.959, 10.474, 24.504], [4.7, 9.237, 20.064], [10.418, 8.194, 20.4], [10.195, 2.827, 22.503], [8.455, 8.034, 24.459], [8.461, 10.476, 24.507], [6.706, 4.075, 24.087], [6.772, 3.192, 20.405], [8.458, 1.416, 22.982], [1.451, 4.166, 20.498], [8.463, 1.71, 20.806], [4.956, 2.781, 24.454], [1.279, 0.499, 19.047], [4.961, 6.661, 22.981], [10.208, 0.297, 22.693], [4.866, 5.169, 16.962], [4.956, 5.224, 24.512], [3.221, 6.789, 18.841], [3.201, 2.821, 22.502], [1.461, 5.221, 24.517], [10.203, 8.075, 22.501], [6.71, 0.298, 22.69], [10.201, 1.205, 15.358], [3.139, 4.176, 18.678], [10.111, 4.522, 18.723], [3.19, 2.932, 20.336], [8.461, 7.265, 20.615], [1.38, 1.672, 20.861], [6.711, 9.326, 24.079], [6.704, 2.824, 22.499], [4.945, 5.466, 18.864], [8.456, 5.226, 24.516], [10.167, 3.183, 20.395], [8.574, 6.361, 17.015], [1.451, 2.779, 24.457], [10.205, 4.076, 24.091], [6.515, 8.148, 20.382], [6.71, 5.545, 22.697], [4.938, 4.12, 20.433], [8.458, 6.664, 22.987], [4.955, 6.833, 20.895], [6.459, 7.04, 18.763], [3.212, 9.323, 24.08], [1.462, 6.658, 22.984], [8.46, 0.69, 18.948], [3.218, 1.335, 19.034], [3.217, 8.07, 22.495], [8.451, 2.782, 24.46], [4.965, 8.032, 24.452], [10.209, 5.549, 22.704], [3.208, 7.964, 20.427], [4.958, 1.412, 22.979], [1.515, 5.496, 18.883], [9.886, 9.847, 19.438], [1.474, 6.848, 20.896], [1.351, 10.462, 17.222], [1.466, 8.029, 24.451], [5.015, 1.658, 20.884], [3.21, 5.543, 22.694], [10.209, 9.327, 24.084], [6.691, 1.872, 18.825], [1.485, 5.55, 16.829], [1.459, 10.47, 24.51], [8.45, 5.826, 18.853], [5.141, 0.445, 19.113], [8.484, 4.309, 20.674], [3.206, 0.295, 22.691], [1.457, 1.411, 22.984], [3.207, 4.074, 24.087], [10.199, 1.888, 18.764], [6.711, 8.073, 22.495], [2.373, 8.993, 15.212], [6.542, 8.318, 16.398], [6.428, 6.927, 14.036], [3.735, 6.754, 14.252], [10.2, 3.663, 16.266], [8.574, 7.942, 12.782], [10.666, 8.147, 16.528], [5.74, 2.476, 16.385], [2.443, 2.755, 15.622], [3.195, 4.726, 15.813], [3.169, 7.147, 11.312], [7.272, 3.528, 12.927], [6.857, 4.512, 18.767], [10.488, 7.048, 18.836], [1.734, 9.283, 20.062], [1.758, 0.761, 15.235], [5.198, 10.577, 17.234]]}, "run_times": ["melt and quench of 2 cells with the learned potential PET-MAD, 64 runs (161 atoms): 2,278 to 5,481 s each on 4 vCPUs (AMD EPYC, Intel Xeon).", "r²SCAN relaxation in VASP, 127 runs (161 atoms): 1,347 to 9,140 s each on 16 vCPUs (AMD EPYC, Intel Xeon).", "HSE06 single point in VASP, 4 runs (161 atoms): 1,898 to 2,344 s each on 16 vCPUs (AMD EPYC)."]}